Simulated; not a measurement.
{"material": "amorphous SiO₂/largely crystalline HfO₂ with an oxide layer of 75% Al and 25% Li", "family": "dipole layers between amorphous silica and largely crystalline hafnia", "design": {"dopant": "Al", "codopant": "Li", "share": 25}, "added_cations_1e14_per_cm2": {"Al": 5.44, "Li": 1.81}, "method": "Learned potentials made this structure. NEP89 quenched the two films, and PET-MAD relaxed them, and then, with every mass set to 25 u, melted the middle of the stack at 5000 K, held it at 3200 K for 4.5 ps, cooled it to 1400 K in 9 ps and then to 100 K, and relaxed it. r²SCAN at 500 eV (PAW, Γ point, dipole correction) then relaxed it for up to 12 steps, towards 0.12 eV/Å. Atoms tagged 0 stayed where the potentials put them, and those tagged 2 moved as one body. The undoped stacks' and crystalline oxides' values were calculated beforehand in the DFT code, with the same PAW files. A threshold shift is the vacuum step of a blank, which is the same stack with a layer of HfO₂, less this stack's.", "check_against_measurements": "This method missed its check: for six elements, differences between mean shifts were 0.32 V off, where 0.25 was allowed and predicting no change gives 0.44. That supports a large change's direction, and not its size. The other quantities are unchecked. Measured with Al alone, in other stacks: +40 mV for each 10¹⁴/cm² (Suarez-Segovia et al., IEEE Electron Device Letters), and +0.12 V for 0.56 nm of its oxide (Zheng et al., IEEE Transactions on Electron Devices, 2022). No measured shift was compared for Li.", "limits": "There is no silicon channel, gate metal or fixed charge, and the layer was put at the interface by hand. The potentials have no explicit long-range electrostatics. PET-MAD's energies favour large dipoles more than r²SCAN's do, so it probably exaggerates differences between layers. The slab's free faces can set its gap. The melt's height is fixed by an assumed volume for each oxide, which the added thickness mostly repeats.", "note": "This is one small glass. Its step scatters from glass to glass by 0.6 to 1.2 V, depending on the layer, so only the mean of many is a prediction. A state's shares are as the DFT code divides it among the atoms, and another division would give other shares.", "zero_of_the_shifts": "The blank only adds HfO₂ to HfO₂, which should shift nothing, yet its vacuum step lies 0.26 ± 0.05 V from that of the stack with no layer, for an unknown cause. So the zero of these shifts is unsure by about that much, and those from the blank were mostly more negative than the measured ones.", "threshold_shift_of_all_cells_V": {"mean": -0.305, "standard_error": 0.081, "cells": 128, "mean_from_the_stack_with_no_layer": -0.041}, "r2SCAN": {"vacuum_step_hafnia_less_silica_eV": -1.248, "slab_gap_eV": 3.876, "highest_filled_state_shares": {"O": 0.95, "Si": 0.0, "Hf": 0.03, "Al": 0.02, "Li": 0.0}, "lowest_empty_state_shares": {"O": 0.41, "Si": 0.0, "Hf": 0.59, "Al": 0.0, "Li": 0.0}, "threshold_shift_V": -0.345, "largest_force_left_eV_per_angstrom": 0.088, "dopants": {"Al": {"effective_coordination_number": 4.2, "oxygen_bond_angstrom": 1.8, "share_of_its_oxygens_on_Si": 0.45, "share_of_its_oxygens_on_Hf": 0.59}, "Li": {"effective_coordination_number": 2.45, "oxygen_bond_angstrom": 1.985, "share_of_its_oxygens_on_Si": 0.8, "share_of_its_oxygens_on_Hf": 0.2}}, "Si_O_Si_bridges": 41, "oxygens_on_one_Si": 14, "O_O_bonds": 0}, "structure_from_the_learned_potentials": {"cell_angstrom": [10.5, 10.5, 28.0], "elements": "O O O Si O Si O Si O O O Si Si O Si O Si O O Si O O O Si Si O O O Si Si O Si O Si O Si O Si O Si O O Si O Si O O O O Si O O O O O O O O O O Si O Si O Si O O O O O Si O O O O O Hf O Hf Hf Hf Hf O O O O Hf O O Hf O O Hf O O Hf O O Hf O O O Hf O O O O Hf O Hf Hf O O O Hf O Hf O Hf O Hf O O Hf O O O O O O O O O O Hf Hf O Hf O Hf O O Hf O O O Al O O O Al Li Li O Al O O O O Al Al Al", "tags": "000101100101110000010110110111000110101010011011010010101100001101010001111121112211212122222212221121112121221222111212111222212112112122122112111111111111111111", "positions_angstrom": [[5.747, 2.725, 7.592], [1.735, 3.892, 5.623], [0.318, 4.396, 7.769], [6.148, 3.222, 9.088], [6.294, 5.914, 7.452], [4.852, 4.598, 11.351], [1.584, 3.756, 9.978], [0.259, 4.372, 6.142], [9.318, 0.576, 5.361], [5.299, 6.066, 11.76], [5.131, 6.697, 5.356], [9.645, 9.776, 10.686], [0.688, 4.915, 9.254], [2.26, 2.109, 12.192], [8.843, 1.992, 6.022], [10.344, 5.91, 5.739], [7.461, 5.685, 8.554], [9.013, 8.357, 6.001], [1.593, 8.544, 7.725], [7.0, 8.114, 10.482], [6.5, 4.325, 5.401], [5.674, 8.905, 9.804], [9.609, 10.05, 12.255], [5.953, 2.95, 6.003], [1.501, 8.032, 9.275], [9.164, 8.174, 14.444], [3.918, 0.04, 8.588], [9.852, 5.072, 10.177], [9.884, 5.091, 11.8], [4.231, 8.929, 8.978], [9.634, 3.344, 5.532], [9.035, 6.769, 6.203], [1.346, 0.962, 8.394], [1.973, 3.568, 11.584], [4.917, 1.047, 12.21], [6.416, 5.857, 5.822], [0.336, 8.777, 10.141], [2.049, 9.017, 6.243], [6.371, 1.937, 10.087], [10.226, 0.905, 8.424], [7.192, 6.661, 9.808], [4.352, 7.884, 7.695], [3.193, 3.701, 6.351], [1.354, 6.412, 9.24], [8.826, 9.235, 15.586], [0.735, 9.336, 5.385], [2.979, 8.416, 9.88], [4.719, 5.291, 14.405], [9.304, 1.963, 7.59], [6.189, 1.929, 11.808], [8.743, 6.346, 7.776], [9.842, 10.011, 7.698], [0.744, 4.367, 12.323], [4.4, 3.028, 5.438], [8.186, 9.205, 10.078], [3.531, 5.275, 6.832], [5.055, 4.216, 9.757], [3.312, 4.448, 11.76], [7.236, 1.981, 5.686], [2.794, 10.474, 6.35], [9.833, 9.723, 6.098], [7.792, 6.409, 5.248], [8.121, 4.576, 13.891], [5.776, 3.486, 12.131], [3.943, 6.858, 6.458], [9.741, 0.749, 9.948], [7.516, 4.09, 8.871], [9.802, 6.592, 12.41], [2.828, 7.73, 5.645], [3.059, 2.506, 7.473], [2.815, 0.906, 7.703], [7.574, 1.404, 12.375], [5.594, 3.175, 19.181], [8.372, 0.193, 14.914], [9.808, 1.97, 16.638], [0.625, 7.068, 17.59], [0.357, 5.62, 22.322], [3.859, 2.41, 14.63], [5.354, 3.548, 15.301], [0.403, 5.526, 18.693], [2.108, 8.284, 21.217], [7.355, 5.62, 22.322], [5.818, 1.467, 15.835], [2.402, 7.166, 14.486], [7.357, 6.873, 20.738], [5.46, 8.572, 19.034], [9.106, 8.284, 21.22], [9.043, 2.968, 19.161], [7.354, 4.149, 20.934], [5.603, 3.033, 21.224], [0.355, 9.399, 20.934], [9.104, 4.472, 22.749], [7.357, 0.368, 22.328], [7.354, 1.622, 20.746], [10.148, 9.488, 16.503], [0.356, 0.367, 22.328], [5.61, 9.721, 22.749], [2.106, 4.47, 22.752], [3.788, 3.679, 18.458], [2.036, 2.897, 19.193], [7.358, 9.401, 20.931], [7.066, 3.581, 16.95], [7.249, 4.518, 18.698], [1.333, 0.328, 18.382], [5.601, 1.665, 22.7], [3.777, 7.022, 16.556], [2.104, 6.913, 22.69], [0.409, 8.907, 18.198], [5.606, 6.916, 22.692], [3.854, 5.62, 22.32], [3.287, 0.046, 18.657], [3.852, 4.147, 20.932], [9.104, 9.719, 22.752], [9.107, 1.663, 22.7], [3.641, 8.546, 15.091], [9.129, 8.668, 19.101], [7.307, 9.209, 18.415], [2.103, 1.66, 22.703], [0.214, 2.214, 18.433], [5.603, 4.475, 22.746], [4.047, 6.932, 18.509], [5.614, 5.723, 18.578], [4.062, 4.342, 16.632], [2.104, 3.03, 21.227], [0.355, 6.872, 20.737], [3.856, 6.873, 20.737], [2.108, 9.718, 22.747], [7.202, 3.394, 14.445], [9.108, 6.914, 22.694], [0.524, 3.986, 17.428], [3.87, 9.859, 16.868], [0.356, 1.62, 20.745], [2.417, 8.565, 19.014], [3.654, 1.733, 17.533], [9.104, 3.032, 21.226], [0.227, 3.454, 15.282], [3.853, 1.621, 20.745], [5.608, 8.284, 21.218], [8.923, 5.59, 18.723], [3.858, 0.368, 22.327], [3.86, 9.4, 20.933], [9.39, 4.834, 14.863], [7.738, 1.708, 16.413], [0.356, 4.147, 20.935], [7.499, 0.574, 17.982], [7.149, 8.008, 12.074], [3.153, 5.662, 15.355], [1.821, 4.548, 15.065], [7.624, 8.693, 16.564], [2.658, 5.472, 18.767], [3.512, 1.373, 13.2], [0.568, 6.836, 14.1], [6.918, 0.168, 9.614], [5.184, 8.034, 14.121], [9.0, 0.902, 13.285], [7.337, 6.05, 13.816], [3.362, 0.02, 14.429], [8.594, 4.288, 12.359], [10.073, 2.135, 13.936], [8.402, 7.389, 13.124], [5.599, 6.51, 13.417], [4.094, 0.977, 15.882]]}, "structure_after_r2SCAN": {"cell_angstrom": [10.5, 10.5, 28.0], "elements": "O O O Si O Si O Si O O O Si Si O Si O Si O O Si O O O Si Si O O O Si Si O Si O Si O Si O Si O Si O O Si O Si O O O O Si O O O O O O O O O O Si O Si O Si O O O O O Si O O O O O Hf O Hf Hf Hf Hf O O O O Hf O O Hf O O Hf O O Hf O O Hf O O O Hf O O O O Hf O Hf Hf O O O Hf O Hf O Hf O Hf O O Hf O O O O O O O O O O Hf Hf O Hf O Hf O O Hf O O O Al O O O Al Li Li O Al O O O O Al Al Al", "tags": "000101100101110000010110110111000110101010011011010010101100001101010001111121112211212122222212221121112121221222111212111222212112112122122112111111111111111111", "positions_angstrom": [[5.747, 2.725, 7.592], [1.735, 3.892, 5.623], [0.318, 4.396, 7.769], [6.12, 3.244, 9.072], [6.294, 5.914, 7.452], [4.697, 4.559, 11.273], [1.484, 3.742, 9.919], [0.259, 4.372, 6.142], [9.318, 0.576, 5.361], [5.093, 6.047, 11.658], [5.131, 6.697, 5.356], [9.614, 9.754, 10.664], [0.625, 4.939, 9.242], [2.027, 2.003, 12.025], [8.843, 1.992, 6.022], [10.344, 5.91, 5.739], [7.461, 5.685, 8.554], [9.013, 8.357, 6.001], [1.593, 8.544, 7.725], [6.962, 8.122, 10.439], [6.5, 4.325, 5.401], [5.664, 8.926, 9.759], [9.518, 10.007, 12.231], [5.953, 2.95, 6.003], [1.493, 8.035, 9.276], [8.891, 8.092, 14.39], [3.918, 0.04, 8.588], [9.759, 5.086, 10.118], [9.716, 5.017, 11.737], [4.214, 8.935, 8.964], [9.634, 3.344, 5.532], [9.035, 6.769, 6.203], [1.346, 0.962, 8.394], [1.811, 3.5, 11.512], [4.718, 1.044, 12.087], [6.416, 5.857, 5.822], [0.328, 8.776, 10.139], [2.049, 9.017, 6.243], [6.28, 1.934, 10.036], [10.226, 0.905, 8.424], [7.168, 6.654, 9.803], [4.352, 7.884, 7.695], [3.193, 3.701, 6.351], [1.315, 6.42, 9.248], [8.468, 9.183, 15.468], [0.735, 9.336, 5.385], [2.972, 8.413, 9.876], [4.452, 5.234, 14.264], [9.304, 1.963, 7.59], [6.021, 1.897, 11.73], [8.743, 6.346, 7.776], [9.842, 10.011, 7.698], [0.574, 4.29, 12.251], [4.4, 3.028, 5.438], [8.172, 9.18, 10.032], [3.531, 5.275, 6.832], [4.976, 4.214, 9.685], [3.175, 4.335, 11.72], [7.236, 1.981, 5.686], [2.794, 10.474, 6.35], [9.833, 9.723, 6.098], [7.792, 6.409, 5.248], [7.853, 4.465, 13.75], [5.64, 3.464, 12.058], [3.943, 6.858, 6.458], [9.725, 0.734, 9.94], [7.516, 4.09, 8.871], [9.603, 6.5, 12.379], [2.828, 7.73, 5.645], [3.059, 2.506, 7.473], [2.815, 0.906, 7.703], [7.388, 1.308, 12.274], [5.148, 3.116, 18.991], [8.042, 0.132, 14.776], [9.429, 1.914, 16.479], [0.173, 7.039, 17.418], [-0.102, 5.569, 22.128], [3.533, 2.348, 14.474], [5.042, 3.48, 15.163], [-0.036, 5.486, 18.504], [1.649, 8.233, 21.023], [6.896, 5.57, 22.128], [5.459, 1.383, 15.692], [2.167, 7.102, 14.228], [6.898, 6.822, 20.544], [4.994, 8.557, 18.84], [8.647, 8.233, 21.026], [8.6, 2.906, 18.97], [6.895, 4.098, 20.74], [5.144, 2.982, 21.03], [-0.104, 9.348, 20.74], [8.645, 4.422, 22.555], [6.898, 0.317, 22.134], [6.895, 1.571, 20.552], [9.761, 9.503, 16.402], [-0.103, 0.316, 22.134], [5.152, 9.67, 22.555], [1.647, 4.42, 22.557], [3.352, 3.642, 18.271], [1.597, 2.857, 19.005], [6.9, 9.351, 20.736], [6.642, 3.529, 16.785], [6.799, 4.479, 18.529], [0.928, 0.275, 18.238], [5.142, 1.614, 22.506], [3.416, 6.97, 16.37], [1.645, 6.862, 22.495], [-0.02, 8.864, 18.074], [5.147, 6.865, 22.498], [3.396, 5.569, 22.126], [2.882, -0.018, 18.474], [3.393, 4.096, 20.738], [8.645, 9.668, 22.558], [8.648, 1.612, 22.506], [3.354, 8.484, 14.895], [8.676, 8.619, 18.925], [6.867, 9.176, 18.245], [1.644, 1.61, 22.508], [-0.21, 2.151, 18.277], [5.144, 4.424, 22.552], [3.6, 6.894, 18.327], [5.151, 5.666, 18.434], [3.719, 4.285, 16.458], [1.645, 2.979, 21.032], [-0.104, 6.821, 20.542], [3.397, 6.822, 20.542], [1.649, 9.667, 22.553], [6.938, 3.283, 14.328], [8.649, 6.863, 22.5], [0.116, 3.933, 17.267], [3.467, 9.8, 16.689], [-0.103, 1.569, 20.55], [1.994, 8.502, 18.828], [3.234, 1.673, 17.352], [8.645, 2.981, 21.031], [-0.055, 3.399, 15.167], [3.394, 1.57, 20.55], [5.15, 8.233, 21.023], [8.486, 5.518, 18.555], [3.399, 0.317, 22.133], [3.401, 9.349, 20.739], [9.102, 4.756, 14.735], [7.379, 1.66, 16.249], [-0.103, 4.096, 20.74], [7.12, 0.524, 17.817], [7.019, 8.028, 12.026], [2.868, 5.611, 15.172], [1.496, 4.55, 14.94], [7.238, 8.646, 16.41], [2.22, 5.428, 18.561], [3.272, 1.294, 13.038], [0.334, 6.696, 14.022], [6.922, 0.18, 9.622], [4.957, 7.98, 14.022], [8.794, 0.823, 13.205], [7.082, 5.945, 13.67], [3.078, -0.054, 14.236], [8.402, 4.203, 12.232], [9.844, 2.071, 13.824], [8.188, 7.281, 13.066], [5.357, 6.455, 13.325], [3.733, 0.912, 15.719]]}, "run_times": ["melt and quench of 2 cells with the learned potential PET-MAD, 64 runs (162 atoms): 2,732 to 5,122 s each on 4 vCPUs (AMD EPYC, Intel Xeon).", "r²SCAN relaxation, 128 runs (162 atoms): 128 to 1,038 s each on 16 vCPUs (AMD EPYC, Intel Xeon).", "HSE06 single point, 4 runs (162 atoms): 562 to 957 s each on 16 vCPUs (AMD EPYC, Intel Xeon)."]}